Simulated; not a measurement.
{"formula": "K3VS4", "space_group": "Pnma", "property": "electric field gradients and quadrupole couplings", "method": {"name": "r²SCAN+rVV10", "program": "dft", "known_error": "In our tests on 74 crystals, 83 quadrupole couplings of various elements lay typically 10% from the measured ones, and within 25% four times in five, though small ones can be far off."}, "notes": ["The gradients are for atoms at rest. Vzz is the tensor's principal value of largest size. A coupling is the size of eQVzz/h, for the isotope's tabulated quadrupole moment Q (Stone, IAEA, INDC(NDS)-0833, 2021). A site's number counts its element's sites in the structure's order.", "The remaining notes are on the crystal's structure and ground state.", "The gap in r²SCAN+rVV10 is typically 20 to 30% too narrow, by our tests."], "structure": {"cell": {"a": 9.075, "b": 10.456, "c": 9.077}, "sites": [["K", "4c", 0.1398, 0.25, 0.0886], ["K", "8d", 0.0507, 0.5437, 0.2924], ["V", "4c", 0.2163, 0.25, 0.5165], ["S", "4c", -0.0024, 0.25, 0.4232], ["S", "4c", 0.199, 0.25, 0.752], ["S", "8d", 0.1692, 0.5805, 0.9494]], "relaxed_in": "r²SCAN+rVV10", "starting_structure": "a measured one from the Crystallography Open Database"}, "values": {"sites": {"K1": {"Vzz_1e21_V_per_m2": 1.89, "asymmetry": 0.59, "isotope": "39K", "quadrupole_coupling_size_MHz": 2.76, "highest_NQR_line_MHz": 1.46}, "K2": {"Vzz_1e21_V_per_m2": 1.4, "asymmetry": 0.68, "isotope": "39K", "quadrupole_coupling_size_MHz": 2.04, "highest_NQR_line_MHz": 1.09}, "V": {"Vzz_1e21_V_per_m2": -0.66, "asymmetry": 0.44, "Vzz_axis": "along b", "isotope": "51V", "quadrupole_coupling_size_MHz": 0.824, "highest_NQR_line_MHz": 0.173}, "S1": {"Vzz_1e21_V_per_m2": 1.25, "asymmetry": 0.24, "isotope": "33S", "quadrupole_coupling_size_MHz": 2.1, "highest_NQR_line_MHz": 1.06}, "S2": {"Vzz_1e21_V_per_m2": 1.82, "asymmetry": 0.45, "isotope": "33S", "quadrupole_coupling_size_MHz": 3.05, "highest_NQR_line_MHz": 1.57}, "S3": {"Vzz_1e21_V_per_m2": 1.02, "asymmetry": 0.07, "isotope": "33S", "quadrupole_coupling_size_MHz": 1.71, "highest_NQR_line_MHz": 0.855}}}, "ground_state": {"method": "r²SCAN+rVV10", "program": "dft", "energy_above_hull_meV_per_atom": 0, "magnetic_order": "none"}, "notes_on_the_results": {"notes": ["By Löwdin's projections, V's d orbitals hold 3.73 electrons, and dxy + dx²−y² − (dxz + dyz)/2 − dz² is −0.03, with z along the axis of Vzz. These counts move charge from anions to cations, so they compare only between sites with like neighbours, and to about 0.03 electron. A positive imbalance makes Vzz more positive, but uneven p orbitals, which aren't counted, often outweigh it."]}, "run_times": {"this_property": ["r²SCAN+rVV10 single point with electric field gradients (32 atoms, 54 k-points): 20 s on 16 vCPUs (AMD EPYC).", "r²SCAN+rVV10 single point (32 atoms, 54 k-points): 33 s on 16 vCPUs (AMD EPYC).", "Together these used 14 vCPU-minutes."]}}